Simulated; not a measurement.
{"formula": "Cu2HgSnS4", "space_group": "I-42m", "property": "point defect", "of": {"defect": "N on S's site"}, "method": {"name": "HSE06 supercell at one k-point, with the atoms held where r²SCAN left them after a search in PBEsol, and corrected for its size", "program": "VASP 6.6.1, with our DFT code for the band gap and the permittivities, our DFT code for the step to the valence-band top, and pydefect 0.10.1 for the correction", "known_error": "Only two deep acceptors' levels were checked, which were 0.06 and 0.13 eV deeper than measured; those tests had no host whose gap r²SCAN closes. Any check of this hybrid's levels against measurement, here or in the notes, used r²SCAN's step from the supercell's highest filled level to the valence-band top. None was repeated with the hybrid's own step, which is used here. That step is calculated in our DFT code, and is taken to be the same in VASP."}, "notes": ["Only the nearest neighbours are listed, so longer bonds may be left out.", "The remaining notes are on the crystal's structure and ground state.", "r²SCAN puts Cu's and Ag's filled d levels too high, so such a compound's gap is typically 0.6 to 1.1 eV too narrow, and can close."], "caution": "Some of these results are doubtful; see the notes after them.", "structure": {"cell": {"a": 5.587, "c": 10.934}, "sites": [["Cu", "4d", 0, 0.5, 0.25], ["Hg", "2a", 0, 0, 0], ["Sn", "2b", 0, 0, 0.5], ["S", "8i", 0.2399, 0.2399, 0.3588]], "relaxed_in": "r²SCAN", "starting_structure": "a calculated one from the Materials Project"}, "values": {"host_band_gap_eV": 0.69, "stable_charges": [0, -1], "transition_levels": [{"charges": "0/-1", "above_valence_band_eV": null, "below_conduction_band_eV": null}]}, "ground_state": {"method": "r²SCAN", "program": "our DFT code", "energy_above_hull_meV_per_atom": 6, "magnetic_order": "none"}, "notes_on_the_results": {"notes": ["Charges from +1 to −1 were calculated, in a supercell of 48 atoms whose images lie 10.4 Å apart. There, at one mean-value k-point, away from Γ, VASP relaxed nine defect structures with PBEsol, and then, with r²SCAN, the best at each charge that the defect held. A relaxation stops, often at its first step in the second functional, once it is predicted to gain under 4 meV more in the first or 8 meV in the second, and that gain is counted. One that runs out of steps may have up to 50 meV left. The size correction (after Kumagai and Oba) uses a static permittivity of 18.3 to 18.4 by axis, from our DFT code's perturbation theory with r²SCAN. That functional gives this crystal next to no gap, so the permittivity is a rough one, from a coarse k-mesh that avoids the points of high symmetry.", "VASP then ran HSE06 on two of the defect's structures and on the perfect cell, with the atoms held. Those are the states that were stable in r²SCAN or might become so, and the hybrid hasn't tested any other charge. The valence-band top is the perfect cell's highest level, moved by HSE06's own step from its k-point to the true top, and the gap of 0.7 eV is HSE06's by our DFT code. Spin–orbit coupling is left out, and may narrow that gap by up to a few tenths of an eV. The step from the perfect cell's highest filled level to the valence-band top is 0.23 eV, by two HSE06 runs in our DFT code on r²SCAN's structures: the perfect supercell at its one k-point, and the crystal's own cell on a k-mesh. Having only one k-point shifts that level, usually downwards through the exact exchange, and counting the step from it cancels that error.", "A carrier that is widely spread in r²SCAN isn't shown to be localised in the hybrid. In so small a cell its exchange with itself and the size correction then make its level too deep, so that isn't settled. In our tests such acceptors came out 0.15 to 0.35 eV deeper than measured.", "As the Fermi level rises through the gap, the defect's charge goes from 0 to −1. (0/−1) isn't settled, and came out 0.18 eV above the valence-band top and 0.51 eV below the conduction-band bottom. No positive state was found to be stable in the gap.", "Counting from the valence-band top, the study from r²SCAN's energies, in the same gap, has (0/−1) shallow, about 0.028 eV from the valence-band top by a hydrogen-like model.", "At a charge of −1, it has 2 Cu at 1.97 Å, 1 Sn at 2.05 Å and 1 Hg at 2.22 Å, where S had 2 Cu at 2.31 Å, 1 Sn at 2.44 Å and 1 Hg at 2.57 Å. At a charge of 0, with one unpaired electron and 59% of the atoms' spin on two Cu and one N, it has 2 Cu at 1.96 Å, 1 Sn at 2.05 Å and 1 Hg at 2.23 Å, where S had 2 Cu at 2.31 Å, 1 Sn at 2.44 Å and 1 Hg at 2.57 Å."]}, "run_times": {"this_property": ["Our DFT code, r²SCAN single point (8 atoms, 75 k-points): 6 s on 4 vCPUs (AMD EPYC).", "Our DFT code, HSE06 single point with band energies, 2 runs (8 atoms, 5×5×5 k-mesh): 45 s (bands at 1 k-point) and 64 s (bands at 3 k-points) on 16 vCPUs (AMD EPYC).", "Our DFT code, HSE06 single point (8 atoms, 5×5×5 k-mesh): 38 s on 16 vCPUs (AMD EPYC).", "Our DFT code, r²SCAN single point with band energies (8 atoms, 147 k-points, bands at 4 k-points): 13 s on 4 vCPUs (Intel Xeon).", "Our DFT code, r²SCAN DFPT permittivity and Born charges with their ground state (8 atoms, 75 k-points): 9.5 min on 4 vCPUs (AMD EPYC).", "Our DFT code, r²SCAN DFPT Γ-point phonons with their ground state (8 atoms, 75 k-points): 7.8 min on 16 vCPUs (AMD EPYC).", "pydefect, finite-size charge corrections, 9 runs: 2 to 3 s each on 4 vCPUs (AMD EPYC), summing to 23 s.", "Our DFT code, HSE06 single point of the perfect supercell for the step to the valence-band top (48 atoms, 1 k-point): 37 s on 16 vCPUs (Intel Xeon).", "Our DFT code, HSE06 single point with band edges for the step to the valence-band top (8 atoms, 125 k-points): 13 s on 16 vCPUs (Intel Xeon).", "Its runs, timed or not, include those on the perfect crystal, and the semilocal search for the defect's structures."]}}